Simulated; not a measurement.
{"material": "amorphous Zn₇₉Ga₁₅W₆ oxide", "family": "amorphous oxide semiconductors", "design": {"base": "Zn", "second": "Ga", "second_percent": 15, "third": "W", "third_percent": 6, "fourth": null, "fourth_percent": 0}, "nominal_atomic_percent": {"Ga": 6.83, "O": 54.44, "W": 2.73, "Zn": 35.99}, "method": "One cell of this glass, which learned potentials quenched from the melt and DFT then relaxed. One cell's values scatter about the glass's. Springs kept the hot anions from pairing. So fast a quench leaves more disorder than a real glass has, and the composition may really crystallise or unmix. VASP then calculated the cells in r²SCAN+rVV10 at one k-point, without spin. A cell counts as relaxed if no force is over 0.15 eV/Å. A learned potential proposes how the ions follow a strain or a field, and directions in which it slides are pinned. That can leave one cell's modulus a fifth too high. The moduli are Voigt's averages, an upper bound. Neighbours are counted within 1.32 times the cation's usual distance to its three nearest anions, and their means are over the cations. The mean bond length averages each kind of bond's median. The formation energy is from the elements' crystals and molecules, whose runs had their own cutoff and k-meshes, with no correction. The electrons' responses are plain r²SCAN's. The spectrum is of independent electrons on a finer mesh, with the empty bands raised by HSE06's shift. Tauc's line is fitted where α is 30,000 to 200,000 per cm, and no gap is given where it ends well below the cells' lowest transitions. The index is at 633 nm, from ε∞ in a finite field, with that spectrum's dispersion.", "check_against_measurements": {"summary": "Against measurements on dense films and bulk glasses of oxides and oxynitrides, this method's mean error, and its root-mean-square error in a change, were: density 1% low and 5% (45 cases); Young's modulus 18% low and 21% (29 cases); index 1% high and 3% (34 cases); dielectric constant κ 3% low and 37% (76 cases); Tauc gap 13% low and 23% (31 cases, and 1 with no value). Over amorphous materials of all sorts, they were 1% high and 2% for 50 bond lengths, and 1% high and 13% for 53 coordination numbers. No formation energy or thermal conductivity was compared.", "properties": {"density": {"bar": "met", "least_change_taken_as_resolved": "12%"}, "Young's modulus": {"bar": "missed, with an error in a change of 21% (23% among films), against a bar of 11% and 64% for predicting no change", "least_change_taken_as_resolved": "26%"}, "refractive index": {"bar": "missed, with an error in a change of 4.1% among films, against a bar of 3.5% and 19% for predicting no change", "least_change_taken_as_resolved": "7%"}, "dielectric constant κ": {"bar": "missed, with an error in a change of 37% (45% among films), against a bar of 15% and 90% for predicting no change", "least_change_taken_as_resolved": "57%"}, "mean bond length": {"bar": "missed, with an error in a change of 2.7% among films, against a bar of 2% and 22% for predicting no change", "least_change_taken_as_resolved": "4%"}, "mean coordination number": {"bar": "missed, with an error in a change of 13% (15% among films), against a bar of 10% and 69% for predicting no change", "least_change_taken_as_resolved": "17%"}}}, "atoms_in_the_cell": {"Ga": 6, "O": 53, "W": 3, "Zn": 35}, "density_g_per_cm3": 5.562, "youngs_modulus_gpa": 82.127, "mean_coordination": 4.227, "mean_bond_length_angstrom": 1.956, "formation_energy_ev_per_atom": -1.7, "bulk_modulus_gpa": 85.378, "shear_modulus_gpa": 30.652, "failures": [], "structure_from_the_learned_potential": {"cubic_cell_side_angstrom": 10.758, "positions_angstrom": {"Ga": [[7.345, 10.722, 8.983], [10.746, 10.318, 1.191], [4.593, 8.57, 8.744], [10.147, 10.61, 7.848], [3.272, 5.324, 6.316], [6.248, 9.808, 0.644]], "O": [[4.569, 5.079, 2.919], [10.088, 4.298, 8.596], [5.128, 3.716, 9.885], [8.708, 9.496, 8.424], [7.477, 8.333, 0.754], [3.376, 5.212, 0.498], [7.871, 2.004, 2.411], [6.061, 10.632, 2.386], [2.408, 5.367, 7.926], [9.552, 2.826, 6.532], [4.788, 8.72, 1.104], [7.388, 4.128, 7.556], [3.978, 1.499, 7.554], [5.283, 7.671, 4.284], [4.839, 2.742, 1.645], [2.723, 6.814, 5.306], [0.413, 8.552, 4.493], [10.632, 4.38, 1.036], [4.341, 2.078, 4.323], [7.628, 0.235, 0.011], [7.006, 2.033, 4.95], [7.748, 9.911, 4.764], [1.834, 10.166, 1.595], [1.599, 5.044, 2.902], [2.979, 8.151, 9.638], [10.372, 2.905, 3.948], [1.136, 10.357, 8.351], [7.924, 7.084, 3.732], [3.357, 9.673, 4.019], [5.037, 4.931, 6.401], [9.524, 9.851, 2.516], [10.684, 9.12, 10.59], [5.779, 9.809, 9.451], [5.408, 6.891, 8.969], [2.109, 2.134, 2.734], [1.874, 1.04, 5.722], [8.327, 3.213, 10.019], [1.098, 6.373, 10.449], [7.511, 1.379, 7.846], [9.935, 1.457, 8.765], [7.406, 4.633, 4.487], [3.913, 9.208, 7.175], [9.794, 0.183, 6.079], [10.202, 6.927, 1.88], [2.18, 7.388, 2.066], [10.542, 5.641, 5.731], [6.4, 5.379, 0.998], [2.49, 3.974, 5.312], [8.543, 6.591, 9.665], [7.634, 7.0, 6.584], [2.539, 1.834, 10.216], [0.161, 7.492, 7.725], [10.532, 1.358, 0.802]], "W": [[8.73, 3.038, 8.121], [0.83, 5.975, 1.421], [4.931, 4.334, 0.808]], "Zn": [[0.483, 5.477, 7.69], [3.234, 6.372, 3.409], [7.806, 0.697, 5.999], [6.998, 8.175, 5.113], [8.984, 8.447, 10.291], [2.708, 0.028, 7.27], [8.503, 1.872, 0.603], [2.985, 6.142, 9.566], [8.43, 3.079, 3.943], [3.9, 8.423, 5.484], [1.111, 8.526, 9.114], [3.403, 2.408, 6.04], [8.966, 7.445, 7.867], [5.898, 1.762, 3.196], [0.306, 2.716, 2.143], [0.785, 1.505, 9.714], [8.643, 8.051, 2.317], [8.707, 5.898, 5.167], [3.995, 2.406, 9.127], [0.831, 7.35, 5.844], [7.914, 0.128, 2.962], [9.335, 4.927, 10.335], [2.631, 1.215, 1.191], [6.301, 5.877, 7.542], [0.128, 1.753, 5.504], [3.366, 3.542, 3.412], [6.284, 5.915, 3.489], [1.714, 8.986, 3.247], [6.69, 6.834, 10.459], [0.696, 4.409, 4.589], [4.962, 9.13, 3.003], [9.671, 9.581, 4.661], [2.938, 8.685, 0.745], [6.25, 3.583, 5.758], [2.851, 0.771, 4.042]]}}, "structure_relaxed_by_dft": {"cubic_cell_side_angstrom": 10.702, "positions_angstrom": {"Ga": [[7.322, 10.673, 8.929], [0.026, 10.315, 1.204], [4.582, 8.53, 8.703], [10.102, 10.537, 7.786], [3.228, 5.282, 6.306], [6.227, 9.757, 0.638]], "O": [[4.546, 4.951, 2.861], [10.035, 4.278, 8.583], [5.116, 3.793, 9.82], [8.658, 9.424, 8.363], [7.462, 8.291, 0.799], [3.296, 5.143, 0.514], [7.781, 2.021, 2.374], [5.985, 10.594, 2.354], [2.393, 5.332, 7.93], [9.531, 2.833, 6.488], [4.799, 8.594, 1.066], [7.35, 4.1, 7.485], [4.051, 1.469, 7.499], [5.181, 7.518, 4.161], [4.72, 2.626, 1.535], [2.702, 6.774, 5.293], [0.413, 8.519, 4.471], [10.587, 4.402, 1.041], [4.291, 2.119, 4.284], [7.623, 0.226, 0.013], [6.949, 1.981, 4.909], [7.642, 9.805, 4.729], [1.88, 10.165, 1.59], [1.629, 5.013, 2.908], [2.965, 8.155, 9.58], [10.312, 2.873, 3.913], [1.149, 10.324, 8.322], [7.903, 7.023, 3.703], [3.364, 9.62, 3.995], [4.985, 4.859, 6.396], [9.49, 9.867, 2.537], [10.628, 9.119, 10.543], [5.755, 9.77, 9.408], [5.32, 6.813, 8.98], [2.068, 2.109, 2.717], [1.878, 1.004, 5.7], [8.248, 3.216, 9.964], [1.117, 6.394, 10.387], [7.448, 1.384, 7.788], [9.868, 1.44, 8.713], [7.35, 4.575, 4.443], [3.973, 9.177, 7.114], [9.718, 0.181, 6.022], [10.221, 6.95, 1.908], [2.243, 7.344, 2.068], [10.453, 5.624, 5.727], [6.366, 5.34, 1.07], [2.399, 3.927, 5.342], [8.46, 6.565, 9.621], [7.524, 6.945, 6.563], [2.579, 1.832, 10.1], [0.137, 7.473, 7.688], [10.482, 1.391, 0.757]], "W": [[8.697, 3.017, 8.081], [0.888, 5.974, 1.425], [4.868, 4.296, 0.839]], "Zn": [[0.477, 5.457, 7.686], [3.381, 6.411, 3.403], [7.704, 0.636, 5.974], [6.892, 8.059, 5.061], [8.944, 8.407, 10.255], [2.73, 0.024, 7.25], [8.472, 1.874, 0.59], [3.033, 6.141, 9.527], [8.389, 3.028, 3.936], [3.875, 8.376, 5.448], [1.091, 8.464, 9.095], [3.39, 2.386, 6.025], [8.885, 7.397, 7.813], [5.829, 1.782, 3.16], [0.298, 2.725, 2.102], [0.817, 1.448, 9.638], [8.658, 8.041, 2.343], [8.621, 5.832, 5.177], [4.037, 2.454, 9.032], [0.824, 7.312, 5.817], [7.84, 0.15, 2.957], [9.264, 4.918, 10.315], [2.773, 1.336, 1.166], [6.24, 5.787, 7.569], [0.145, 1.743, 5.474], [3.216, 3.569, 3.44], [6.333, 5.812, 3.316], [1.709, 8.942, 3.221], [6.622, 6.808, 10.472], [0.637, 4.41, 4.558], [4.944, 9.065, 2.961], [9.588, 9.516, 4.636], [2.938, 8.697, 0.737], [6.199, 3.536, 5.723], [2.834, 0.764, 3.999]]}}, "run_times": ["melt and quench on the learned potential PET-MAD-S 1.6 (with VASP's single points, to correct its pressure), 6 runs (97 to 100 atoms): 1,881 to 4,397 s each on 16 vCPUs (AMD EPYC, Intel Xeon).", "r²SCAN+rVV10 relaxation in VASP, 6 runs (97 to 100 atoms): 664 to 20,405 s each on 16 vCPUs (AMD EPYC, Intel Xeon).", "r²SCAN response to a field in VASP, 4 runs (97 to 100 atoms): 2,232 to 4,924 s each on 16 vCPUs (AMD EPYC).", "r²SCAN+rVV10 force constants in VASP, 4 runs (97 to 100 atoms): 1,013 to 3,134 s each on 16 vCPUs (AMD EPYC, Intel Xeon).", "r²SCAN+rVV10 elastic constants in VASP, 6 runs (97 to 100 atoms): 1,547 to 3,277 s each on 16 vCPUs (AMD EPYC, Intel Xeon).", "HSE06 levels in VASP, 4 runs (97 to 100 atoms): 329 to 489 s each on 16 vCPUs (AMD EPYC, Intel Xeon).", "r²SCAN optical spectrum in VASP, 4 runs (97 to 100 atoms): 1,999 to 3,666 s each on 16 vCPUs (AMD EPYC)."]}